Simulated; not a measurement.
{"formula": "Na2CoCl4", "space_group": "Pnma", "property": "Bader charges", "method": {"name": "r²SCAN+U (U = 2.3 eV on Co), with Bader's analysis of the density", "program": "our DFT code", "known_error": "In our tests on over 100 crystals, our DFT code's and VASP's mean charges of an element differed by 0.01 e in the median, and by about 0.3 e at most, in perchlorates, where our DFT code's match a calculation with all the electrons."}, "notes": ["A Bader charge is not an oxidation state: in a salt it's usually smaller, and in an alloy it also counts how the atoms share the space.", "Our own script averages the atoms' charges, and gives any maximum of the density on a bond between two like atoms of a non-metal or metalloid to those atoms.", "The remaining notes are on the crystal's structure and ground state.", "In our tests on five chlorides and bromides, the gap in r²SCAN with a U was up to 1.5 eV too narrow.", "r²SCAN+U can choose the wrong magnetic order, or give one to a crystal that really has none."], "caution": "The crystal's structure or ground state is in some doubt; see the notes after the results.", "values": {"mean_charges_e": {"Na": 0.89, "Co": 1.23, "Cl": -0.75}, "mean_basin_volumes_Å3": {"Na": 9.4, "Co": 13.1, "Cl": 35.5}}, "structure": {"cell": {"a": 13.681, "b": 8.031, "c": 6.403}, "sites": [["Na", "4a", 0, 0, 0], ["Na", "4c", 0.2308, 0.25, 0.4912], ["Co", "4c", 0.4089, 0.25, 0.9102], ["Cl", "4c", 0.0631, 0.25, 0.7321], ["Cl", "4c", 0.4089, 0.25, 0.2646], ["Cl", "8d", 0.1658, 0.5247, 0.2598]], "relaxed_in": "r²SCAN+U (U = 2.3 eV on Co)", "starting_structure": "a calculated one from the Materials Project"}, "ground_state": {"method": "r²SCAN+U", "program": "our DFT code", "energy_above_hull_meV_per_atom": 6, "magnetic_order": "antiferromagnetic", "kind_of_order_is_decided_in_this_method": false}, "notes_on_the_results": {"notes": ["The remaining notes are on the crystal's structure and ground state.", "The magnetic order is undecided, since the lowest states are too close to rank with confidence.", "The gap depends on the order: in r²SCAN+U and on the same k-points, another state, with a net moment of 3.0 μB per formula unit, has a gap that is 0.11 eV narrower."]}, "run_times": {"this_property": ["Our DFT code, r²SCAN+U single point with Bader charges (28 atoms, 60 k-points, spin-polarised): 98 s on 16 vCPUs (AMD EPYC)."]}}